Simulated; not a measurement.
{"formula": "C10H8CdCl4N2", "space_group": "P2_1/c", "property": "effective masses", "method": {"name": "r²SCAN+rVV10 without spin–orbit coupling or phonons, as the bare bands' conductivity masses, averaged over each edge's carriers at 300 K", "program": "The DFT code and BoltzTraP2 26.3.1"}, "notes": ["A carrier's mass is the harmonic mean over directions.", "The distance to the next band is the least at one k-point, among the states within 0.1 eV of the edge.", "Values are capped at 50 mₑ. A heavier mass is only rough, and the interpolation's noise can make it far too light.", "Coordinates of k are in the reciprocal axes of the conventional cell.", "The remaining notes are on the crystal's structure and ground state.", "The gap in r²SCAN+rVV10 is typically 20 to 30% too narrow, by our tests."], "caution": "Some of these results are doubtful; see the notes after them.", "values": {"electron_mass_mₑ": 5.2, "electron_masses_by_direction_mₑ": {"at 11° from c": 3.5, "at 11° from the normal to the bc plane": 3.6, "along b": "over 50"}, "electron_density_of_states_mass_mₑ": 6.3, "effective_density_of_conduction_states_at_300_K_per_cm3": 4e+20, "conduction_bottom_at": "zone-boundary point k = (0.5, 0, 0)", "distance_to_the_next_conduction_band_eV": 0.0, "hole_mass_mₑ": 1.9, "hole_masses_by_direction_mₑ": {"along a": 0.63, "along b": "over 50", "along c": "over 50"}, "hole_density_of_states_mass_mₑ": 5.2, "effective_density_of_valence_states_at_300_K_per_cm3": 2.9e+20, "valence_top_at": "Γ", "distance_to_the_next_valence_band_eV": 0.0}, "structure": {"cell": {"a": 3.754, "b": 14.243, "c": 11.609, "beta": 90.28}, "sites": [["N", "4e", 0.0155, 0.1616, 0.9519], ["H", "4e", 0.0212, 0.075, 0.3717], ["H", "4e", 0.2316, 0.6936, 0.2624], ["H", "4e", 0.2244, 0.6365, 0.7049], ["H", "4e", 0.2575, 0.1985, 0.1055], ["Cd", "2a", 0, 0, 0], ["C", "4e", 0.0193, 0.1488, 0.3941], ["C", "4e", 0.1188, 0.7155, 0.1808], ["C", "4e", 0.1163, 0.6906, 0.6493], ["C", "4e", 0.1494, 0.2249, 0.0251], ["C", "4e", 0.1537, 0.18, 0.4988], ["Cl", "4e", 0.3242, 0.1021, 0.5991], ["Cl", "4e", 0.4999, 0.5297, 0.3441]], "relaxed_in": "r²SCAN+rVV10", "starting_structure": "a measured one from the Crystallography Open Database"}, "ground_state": {"method": "r²SCAN+rVV10", "program": "dft", "energy_above_hull_meV_per_atom": 296, "magnetic_order": "none"}, "notes_on_the_results": {"notes": ["Electrons, whose edge lies at the zone-boundary point k = (0.5, 0, 0): 3.47 mₑ at 11° from c, 3.56 at 11° from the normal to the bc plane and 89 along b, with a harmonic mean of 5.17. Their density-of-states mass, with all bands and valleys, is 6.34 mₑ. At the edge's own wavevector, the next band lies 0.01 eV higher. Among the states within 0.1 eV of the edge, that vertical distance falls to zero.", "Holes, whose edge lies at Γ: 0.63 mₑ along a, 60 along b and 83 along c, with a harmonic mean of 1.85. Their density-of-states mass, with all bands and valleys, is 5.16 mₑ. At the edge's own wavevector, the next band lies 0.03 eV lower. Among the states within 0.1 eV of the edge, that vertical distance falls to zero."], "on_the_method": {"known_error": "We have no test on bands as narrow as its electrons', whose masses depend strongly on the functional, and whose real carriers often hop as small polarons, while in our tests the holes' masses of nine semiconductors were 13% off HSE06's."}}, "run_times": {"this_property": ["r²SCAN+rVV10 single point with band energies, 5 runs (50 atoms, 20 k-points): from 18 s (bands at 38 k-points) to 58 s (bands at 320 k-points) on 16 vCPUs (AMD EPYC), summing to 3.6 min.", "BoltzTraP2, band interpolation and Boltzmann transport (50 atoms, 11 bands, 420 irreducible k-points): 4 s on 4 vCPUs (AMD EPYC).", "Together these used 58 vCPU-minutes."]}}